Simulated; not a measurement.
{"formula": "Mg4RhPdSi2", "space_group": "P-6m2", "property": "orbital make-up of the electronic states", "method": {"name": "r²SCAN, with Löwdin's projections of the states", "program": "our DFT code", "known_error": "In our tests on 61 crystals, our DFT code and VASP agreed within 0.05 eV on a centre and 1 point on a share nine times in ten, but another choice of orbitals often changes a share by 10 to 60% of itself, and typically moves a centre by 0.1 eV, or by 0.3 for an early metal's d and 0.7 for a metal's p."}, "notes": ["Our DFT code projects the states on free atoms' orbitals, made orthogonal by Löwdin's method, and our own script averages over energy, so counts and shares are approximate.", "A shell's centre is the mean energy of the middle 80% of its filled states, over all its element's atoms, and its marks are the means around their 10% and 90% points. Its count includes its share of the bonds, so a formally empty shell has one too.", "Energies are from the Fermi level, and states are counted down to −12 eV, or −17 for Si 3p. A shell may have gaps between its marks, so its centre is a mean and needn't be a level. Weight in a distant band can pull a mark far out, and the centre too.", "Densities of states are of both spins, and are converged to about 5%, except beside narrow peaks and in dips. Those at the Fermi level are averaged over about 0.1 eV, so beside a steep edge they take in its tail.", "The rest of the states lies in shells that aren't named, such as most elements' outer s, or in no orbital, as between the atoms. Most metals' empty p shells aren't projected on, so their neighbours' counts and shares take in part of that weight."], "values": {"filled_shells": {"Rh 4d": {"electrons_per_atom": 8.7, "centre_eV": -3.09, "lower_mark_eV": -4.9, "upper_mark_eV": -1.5}, "Pd 4d": {"electrons_per_atom": 9.4, "centre_eV": -4.45, "lower_mark_eV": -5.7, "upper_mark_eV": -2.8}, "Si 3p": {"electrons_per_atom": 3.6, "centre_eV": -3.47, "lower_mark_eV": -5.9, "upper_mark_eV": -0.9}}, "states_at_the_fermi_level_per_eV_per_atom": 0.17, "mean_states_per_eV_per_atom_in_ranges_from_the_fermi_level": {"−1.5 to 0 eV": 0.34, "−0.3 to 0 eV": 0.17, "0 to 0.3 eV": 0.17, "0 to 1.5 eV": 0.25}, "shares_at_the_fermi_level_percent": {"Si 3p": 44, "Rh 4d": 16, "Pd 4d": 8, "the rest": 33}, "states_at_the_fermi_level_per_eV_per_atom_of_its_element": {"Rh 4d": 0.21, "Pd 4d": 0.1, "Si 3p": 0.29}}, "structure": {"cell": {"a": 4.229, "c": 8.705}, "sites": [["Mg", "2g", 0, 0, 0.3335], ["Mg", "2h", "1/3", "2/3", 0.1606], ["Rh", "1a", 0, 0, 0], ["Pd", "1d", "1/3", "2/3", 0.5], ["Si", "1e", "2/3", "1/3", 0], ["Si", "1f", "2/3", "1/3", 0.5]], "relaxed_in": "r²SCAN", "starting_structure": "a calculated one from the Open Quantum Materials Database"}, "ground_state": {"method": "r²SCAN", "program": "our DFT code", "energy_above_hull_meV_per_atom": 9, "magnetic_order": "none"}, "notes_on_the_results": {"notes": ["Within 1.5 eV of the Fermi level the density of states, per eV and atom and averaged over about 0.1 eV, is highest (0.57) at −1.15 eV. Within 1.5 eV of the Fermi level it is lowest (0.17) at −0.15 eV."]}, "run_times": {"this_property": ["Our DFT code, r²SCAN single point with density of states (8 atoms, 400 k-points, 2,592-point k-mesh for the density of states): 52 s on 4 vCPUs (AMD EPYC)."]}}